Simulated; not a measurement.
{"formula": "Ba3Cr2S6", "space_group": "R-3c", "property": "Bader charges", "method": {"name": "r²SCAN, with Bader's analysis of the density", "program": "our DFT code", "known_error": "In our tests on over 100 crystals, our DFT code's and VASP's mean charges of an element differed by 0.01 e in the median, and by about 0.3 e at most, in perchlorates, where our DFT code's match a calculation with all the electrons."}, "notes": ["A Bader charge is not an oxidation state: in a salt it's usually smaller, and in an alloy it also counts how the atoms share the space.", "Our own script averages the atoms' charges, and gives any maximum of the density on a bond between two like atoms of a non-metal or metalloid to those atoms.", "The remaining notes are on the crystal's structure and ground state.", "The measured crystal that matches it was made under high pressure, and may be only metastable at normal pressure.", "r²SCAN can choose the wrong magnetic order, or give one to a crystal that really has none."], "caution": "The crystal's structure or ground state is in some doubt; see the notes after the results.", "structure": {"cell": {"a": 11.906, "c": 12.814}, "sites": [["Ba", "18e", 0.385, 0, 0.25], ["Cr", "6a", 0, 0, 0.25], ["Cr", "6b", 0, 0, 0], ["S", "36f", 0.0317, 0.1707, 0.3784]], "relaxed_in": "r²SCAN", "starting_structure": "a measured one from the Crystallography Open Database"}, "values": {"mean_charges_e": {"Ba": 1.48, "Cr": 1.4, "S": -1.21}, "mean_basin_volumes_Å3": {"Ba": 25.9, "Cr": 10.4, "S": 27.3}}, "ground_state": {"method": "r²SCAN", "program": "our DFT code", "energy_above_hull_meV_per_atom": 26, "magnetic_order": "ferrimagnetic"}, "notes_on_the_results": {"notes": ["The remaining notes are on the crystal's structure and ground state.", "Without a U, the gap in r²SCAN of a compound with moments on an open d shell can be several times too narrow."]}, "run_times": {"this_property": ["Our DFT code, r²SCAN single point with Bader charges (22 atoms, 108 k-points, spin-polarised): 42 s on 16 vCPUs (AMD EPYC)."]}}